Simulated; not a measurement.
{"formula": "NiMnTe2", "space_group": "P2_1/c", "property": "Bader charges", "method": {"name": "r²SCAN+rVV10, with Bader's analysis of the density", "program": "our DFT code", "known_error": "In our tests on over 100 crystals, our DFT code's and VASP's mean charges of an element differed by 0.01 e in the median, and by about 0.3 e at most, in perchlorates, where our DFT code's match a calculation with all the electrons."}, "notes": ["A Bader charge is not an oxidation state: in a salt it's usually smaller, and in an alloy it also counts how the atoms share the space.", "Our own script averages the atoms' charges, and gives any maximum of the density on a bond between two like atoms of a non-metal or metalloid to those atoms.", "Electrons between the atoms, as in an electride, count as an atom's unless the density has a maximum there.", "The values leave out spin–orbit coupling.", "The remaining notes are on the crystal's structure and ground state.", "r²SCAN+rVV10 can give a metal moments that are too large, or that the real one lacks, and can choose the wrong order."], "values": {"mean_charges_e": {"Ni": -0.12, "Mn": 0.86, "Te": -0.37}, "mean_basin_volumes_Å3": {"Ni": 12.9, "Mn": 12.1, "Te": 32.6}}, "structure": {"cell": {"a": 8.045, "b": 6.313, "c": 7.984, "beta": 117.17}, "sites": [["Ni", "4e", 0.1186, 0.1461, 0.0618], ["Mn", "4e", 0.0229, 0.5274, 0.8067], ["Te", "4e", 0.2175, 0.746, 0.6383], ["Te", "4e", 0.3089, 0.2441, 0.8982]], "relaxed_in": "r²SCAN+rVV10", "starting_structure": "a calculated one from the Alexandria database"}, "ground_state": {"method": "r²SCAN+rVV10", "program": "our DFT code", "energy_above_hull_meV_per_atom": 58, "magnetic_order": "ferrimagnetic"}, "run_times": {"this_property": ["Our DFT code, r²SCAN+rVV10 single point with Bader charges (16 atoms, 256 k-points, spin-polarised): 2.2 min on 16 vCPUs (AMD EPYC)."]}}